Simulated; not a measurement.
{"formula": "Sr2SnO4", "space_group": "P4_2/ncm", "property": "shifts of the vibrations at Γ with pressure", "method": {"name": "harmonic modes at Γ, from force constants by perturbation theory in r²SCAN, in cells with 2% less and more volume, with the shape and atoms relaxed", "program": "The DFT code, with our own scripts for the modes and their slopes", "known_error": "In our tests on 14 insulators without moments, half of 62 measured slopes, all under 10 cm⁻¹ per GPa, were met within 0.4, and nine in ten within 1.1."}, "notes": ["A Grüneisen parameter is −d ln ν/d ln V, and a slope is that times the frequency over the bulk modulus, both at zero pressure and 0 K.", "In our tests, two codes' Grüneisen parameters differed by up to 0.15 for lines above 170 cm⁻¹, and mostly by up to 0.4 for those from 90 to 150, and none under 90 was compared. For a line near 90 cm⁻¹ that pressure softens fast, they were −5.9 and −4.4.", "Polar modes are taken at their transverse frequencies.", "The values leave out spin–orbit coupling.", "The remaining notes are on the crystal's structure and ground state.", "The gap in r²SCAN is typically 20 to 30% too narrow, by our tests."], "values": {"highest_mode_slope_cm-1_per_GPa": 11.1, "highest_mode_gruneisen_parameter": 1.78, "least_gruneisen_parameter_of_modes_from_50_cm-1": -0.8, "modes": [{"frequency_cm-1": 56, "symmetry": "Eg", "allowed_in": "Raman", "gruneisen_parameter": 3.6, "slope_cm-1_per_GPa": 1.7, "kinetic_energy_and_motion": "O 72%, Sr 28%"}, {"frequency_cm-1": 67, "symmetry": "Eu", "allowed_in": "infrared", "gruneisen_parameter": -0.2, "slope_cm-1_per_GPa": -0.1, "kinetic_energy_and_motion": "Sn 42%, Sr 41%, O 17%"}, {"frequency_cm-1": 81, "symmetry": "B1g", "allowed_in": "Raman", "gruneisen_parameter": -0.8, "slope_cm-1_per_GPa": -0.5, "kinetic_energy_and_motion": "O 95%"}, {"frequency_cm-1": 103, "symmetry": "Eg", "allowed_in": "Raman", "gruneisen_parameter": 1.9, "slope_cm-1_per_GPa": 1.6, "kinetic_energy_and_motion": "Sr 91%"}, {"frequency_cm-1": 104, "symmetry": "B1u", "allowed_in": "neither Raman nor infrared", "gruneisen_parameter": 1.7, "slope_cm-1_per_GPa": 1.5, "kinetic_energy_and_motion": "Sr 85%"}, {"frequency_cm-1": 107, "symmetry": "A1u", "allowed_in": "neither Raman nor infrared", "gruneisen_parameter": 2.0, "slope_cm-1_per_GPa": 1.8, "kinetic_energy_and_motion": "Sr 94%"}, {"frequency_cm-1": 112, "symmetry": "A2g", "allowed_in": "neither Raman nor infrared", "gruneisen_parameter": 1.5, "slope_cm-1_per_GPa": 1.3, "kinetic_energy_and_motion": "Sr 55%, O 45%"}, {"frequency_cm-1": 118, "symmetry": "B1g", "allowed_in": "Raman", "gruneisen_parameter": 2.0, "slope_cm-1_per_GPa": 2.0, "kinetic_energy_and_motion": "Sr 94%"}, {"frequency_cm-1": 120, "symmetry": "A1g", "allowed_in": "Raman", "gruneisen_parameter": 1.2, "slope_cm-1_per_GPa": 1.1, "kinetic_energy_and_motion": "Sr 90%"}, {"frequency_cm-1": 127, "symmetry": "Eg", "allowed_in": "Raman", "gruneisen_parameter": 2.0, "slope_cm-1_per_GPa": 2.0, "kinetic_energy_and_motion": "Sr 81%, O 19%"}, {"frequency_cm-1": 128, "symmetry": "B2u", "allowed_in": "neither Raman nor infrared", "gruneisen_parameter": 2.1, "slope_cm-1_per_GPa": 2.2, "kinetic_energy_and_motion": "Sr 92%"}, {"frequency_cm-1": 128, "symmetry": "Eu", "allowed_in": "infrared", "gruneisen_parameter": 1.5, "slope_cm-1_per_GPa": 1.5, "kinetic_energy_and_motion": "Sr 83%"}, {"frequency_cm-1": 129, "symmetry": "A2u", "allowed_in": "infrared", "gruneisen_parameter": 1.7, "slope_cm-1_per_GPa": 1.8, "kinetic_energy_and_motion": "Sr 88%"}, {"frequency_cm-1": 131, "symmetry": "B2g", "allowed_in": "Raman", "gruneisen_parameter": 1.2, "slope_cm-1_per_GPa": 1.3, "kinetic_energy_and_motion": "Sr 79%, O 21%"}, {"frequency_cm-1": 140, "symmetry": "Eu", "allowed_in": "infrared", "gruneisen_parameter": 1.9, "slope_cm-1_per_GPa": 2.1, "kinetic_energy_and_motion": "Sr 54%, Sn 29%, O 17%"}, {"frequency_cm-1": 144, "symmetry": "B1u", "allowed_in": "neither Raman nor infrared", "gruneisen_parameter": 2.2, "slope_cm-1_per_GPa": 2.5, "kinetic_energy_and_motion": "Sn 65%, O 20%"}, {"frequency_cm-1": 147, "symmetry": "A1g", "allowed_in": "Raman", "gruneisen_parameter": 0.4, "slope_cm-1_per_GPa": 0.5, "kinetic_energy_and_motion": "O 76%, Sr 24%"}, {"frequency_cm-1": 147, "symmetry": "Eu", "allowed_in": "infrared", "gruneisen_parameter": 1.9, "slope_cm-1_per_GPa": 2.4, "kinetic_energy_and_motion": "Sr 56%, Sn 29%, O 15%"}, {"frequency_cm-1": 167, "symmetry": "Eg", "allowed_in": "Raman", "gruneisen_parameter": 1.8, "slope_cm-1_per_GPa": 2.5, "kinetic_energy_and_motion": "Sr 98%"}, {"frequency_cm-1": 167, "symmetry": "B2g", "allowed_in": "Raman", "gruneisen_parameter": 1.3, "slope_cm-1_per_GPa": 1.8, "kinetic_energy_and_motion": "Sr 95%"}, {"frequency_cm-1": 170, "symmetry": "A2g", "allowed_in": "neither Raman nor infrared", "gruneisen_parameter": 1.23, "slope_cm-1_per_GPa": 1.7, "kinetic_energy_and_motion": "O 56%, Sr 44%"}, {"frequency_cm-1": 175, "symmetry": "B1u", "allowed_in": "neither Raman nor infrared", "gruneisen_parameter": 1.39, "slope_cm-1_per_GPa": 2.0, "kinetic_energy_and_motion": "Sr 85%"}, {"frequency_cm-1": 181, "symmetry": "A2u", "allowed_in": "infrared", "gruneisen_parameter": 2.64, "slope_cm-1_per_GPa": 3.9, "kinetic_energy_and_motion": "Sr 51%, Sn 31%, O 17%"}, {"frequency_cm-1": 201, "symmetry": "B2g", "allowed_in": "Raman", "gruneisen_parameter": 1.01, "slope_cm-1_per_GPa": 1.7, "kinetic_energy_and_motion": "O 80%, Sr 20%"}, {"frequency_cm-1": 211, "symmetry": "A1g", "allowed_in": "Raman", "gruneisen_parameter": 1.8, "slope_cm-1_per_GPa": 3.1, "kinetic_energy_and_motion": "Sr 85%"}, {"frequency_cm-1": 212, "symmetry": "Eu", "allowed_in": "infrared", "gruneisen_parameter": 0.81, "slope_cm-1_per_GPa": 1.4, "kinetic_energy_and_motion": "Sn 77%"}, {"frequency_cm-1": 218, "symmetry": "B1u", "allowed_in": "neither Raman nor infrared", "gruneisen_parameter": 1.26, "slope_cm-1_per_GPa": 2.2, "kinetic_energy_and_motion": "O 60%, Sn 34%"}, {"frequency_cm-1": 222, "symmetry": "A1u", "allowed_in": "neither Raman nor infrared", "gruneisen_parameter": 1.34, "slope_cm-1_per_GPa": 2.4, "kinetic_energy_and_motion": "O 65%, Sn 35%"}, {"frequency_cm-1": 228, "symmetry": "Eu", "allowed_in": "infrared", "gruneisen_parameter": 0.91, "slope_cm-1_per_GPa": 1.7, "kinetic_energy_and_motion": "O 94%"}, {"frequency_cm-1": 231, "symmetry": "A2u", "allowed_in": "infrared", "gruneisen_parameter": 1.25, "slope_cm-1_per_GPa": 2.4, "kinetic_energy_and_motion": "O 53%, Sn 45%"}, {"frequency_cm-1": 241, "symmetry": "Eg", "allowed_in": "Raman", "gruneisen_parameter": 0.47, "slope_cm-1_per_GPa": 0.9, "kinetic_energy_and_motion": "O 99%"}, {"frequency_cm-1": 249, "symmetry": "B2u", "allowed_in": "neither Raman nor infrared", "gruneisen_parameter": 1.57, "slope_cm-1_per_GPa": 3.2, "kinetic_energy_and_motion": "Sn 56%, O 44%"}, {"frequency_cm-1": 253, "symmetry": "Eu", "allowed_in": "infrared", "gruneisen_parameter": 0.86, "slope_cm-1_per_GPa": 1.8, "kinetic_energy_and_motion": "O 83%, Sn 17%"}, {"frequency_cm-1": 263, "symmetry": "Eg", "allowed_in": "Raman", "gruneisen_parameter": 0.5, "slope_cm-1_per_GPa": 1.1, "kinetic_energy_and_motion": "O 100%"}, {"frequency_cm-1": 264, "symmetry": "Eu", "allowed_in": "infrared", "gruneisen_parameter": 0.78, "slope_cm-1_per_GPa": 1.7, "kinetic_energy_and_motion": "O 79%, Sn 20%"}, {"frequency_cm-1": 271, "symmetry": "A2u", "allowed_in": "infrared", "gruneisen_parameter": 0.78, "slope_cm-1_per_GPa": 1.7, "kinetic_energy_and_motion": "O 83%, Sn 17%"}, {"frequency_cm-1": 274, "symmetry": "B1u", "allowed_in": "neither Raman nor infrared", "gruneisen_parameter": 0.83, "slope_cm-1_per_GPa": 1.9, "kinetic_energy_and_motion": "O 87%"}, {"frequency_cm-1": 281, "symmetry": "Eu", "allowed_in": "infrared", "gruneisen_parameter": 1.2, "slope_cm-1_per_GPa": 2.8, "kinetic_energy_and_motion": "O 79%, Sn 19%"}, {"frequency_cm-1": 333, "symmetry": "B1u", "allowed_in": "neither Raman nor infrared", "gruneisen_parameter": 0.52, "slope_cm-1_per_GPa": 1.4, "kinetic_energy_and_motion": "O 51%, Sn 44%"}, {"frequency_cm-1": 334, "symmetry": "A1u", "allowed_in": "neither Raman nor infrared", "gruneisen_parameter": 0.76, "slope_cm-1_per_GPa": 2.1, "kinetic_energy_and_motion": "Sn 60%, O 35%"}, {"frequency_cm-1": 344, "symmetry": "A2u", "allowed_in": "infrared", "gruneisen_parameter": 0.67, "slope_cm-1_per_GPa": 1.9, "kinetic_energy_and_motion": "O 59%, Sn 39%"}, {"frequency_cm-1": 346, "symmetry": "B1g", "allowed_in": "Raman", "gruneisen_parameter": 0.56, "slope_cm-1_per_GPa": 1.6, "kinetic_energy_and_motion": "O 100%"}, {"frequency_cm-1": 352, "symmetry": "B2u", "allowed_in": "neither Raman nor infrared", "gruneisen_parameter": 0.57, "slope_cm-1_per_GPa": 1.6, "kinetic_energy_and_motion": "O 53%, Sn 40%"}, {"frequency_cm-1": 358, "symmetry": "A1g", "allowed_in": "Raman", "gruneisen_parameter": 0.55, "slope_cm-1_per_GPa": 1.6, "kinetic_energy_and_motion": "O 99%"}, {"frequency_cm-1": 360, "symmetry": "A2u", "allowed_in": "infrared", "gruneisen_parameter": 0.21, "slope_cm-1_per_GPa": 0.6, "kinetic_energy_and_motion": "O 72%, Sn 22%"}, {"frequency_cm-1": 361, "symmetry": "A2g", "allowed_in": "neither Raman nor infrared", "gruneisen_parameter": 0.51, "slope_cm-1_per_GPa": 1.5, "kinetic_energy_and_motion": "O 98%"}, {"frequency_cm-1": 373, "symmetry": "B2g", "allowed_in": "Raman", "gruneisen_parameter": 0.48, "slope_cm-1_per_GPa": 1.5, "kinetic_energy_and_motion": "O 98%"}, {"frequency_cm-1": 390, "symmetry": "Eg", "allowed_in": "Raman", "gruneisen_parameter": 1.0, "slope_cm-1_per_GPa": 3.2, "kinetic_energy_and_motion": "O 100%"}, {"frequency_cm-1": 419, "symmetry": "B1u", "allowed_in": "neither Raman nor infrared", "gruneisen_parameter": 0.89, "slope_cm-1_per_GPa": 3.0, "kinetic_energy_and_motion": "O 89%"}, {"frequency_cm-1": 495, "symmetry": "Eg", "allowed_in": "Raman", "gruneisen_parameter": 1.72, "slope_cm-1_per_GPa": 7.0, "kinetic_energy_and_motion": "O 99%; stretches Sn–O"}, {"frequency_cm-1": 547, "symmetry": "Eu", "allowed_in": "infrared", "gruneisen_parameter": 1.29, "slope_cm-1_per_GPa": 5.8, "kinetic_energy_and_motion": "O 92%; stretches Sn–O"}, {"frequency_cm-1": 550, "symmetry": "A2u", "allowed_in": "infrared", "gruneisen_parameter": 1.32, "slope_cm-1_per_GPa": 5.9, "kinetic_energy_and_motion": "O 94%; stretches Sn–O"}, {"frequency_cm-1": 555, "symmetry": "Eg", "allowed_in": "Raman", "gruneisen_parameter": 2.75, "slope_cm-1_per_GPa": 12.5, "kinetic_energy_and_motion": "O 100%; stretches Sn–O"}, {"frequency_cm-1": 573, "symmetry": "A1g", "allowed_in": "Raman", "gruneisen_parameter": 1.16, "slope_cm-1_per_GPa": 5.4, "kinetic_energy_and_motion": "O 100%; stretches Sn–O"}, {"frequency_cm-1": 603, "symmetry": "B1u", "allowed_in": "neither Raman nor infrared", "gruneisen_parameter": 0.99, "slope_cm-1_per_GPa": 4.9, "kinetic_energy_and_motion": "O 87%; stretches Sn–O"}, {"frequency_cm-1": 634, "symmetry": "B2g", "allowed_in": "Raman", "gruneisen_parameter": 1.22, "slope_cm-1_per_GPa": 6.3, "kinetic_energy_and_motion": "O 96%; stretches Sn–O"}, {"frequency_cm-1": 639, "symmetry": "Eu", "allowed_in": "infrared", "gruneisen_parameter": 2.46, "slope_cm-1_per_GPa": 12.9, "kinetic_energy_and_motion": "O 95%; stretches Sn–O"}, {"frequency_cm-1": 686, "symmetry": "Eu", "allowed_in": "infrared", "gruneisen_parameter": 2.3, "slope_cm-1_per_GPa": 12.9, "kinetic_energy_and_motion": "O 95%; stretches Sn–O"}, {"frequency_cm-1": 761, "symmetry": "Eg", "allowed_in": "Raman", "gruneisen_parameter": 1.78, "slope_cm-1_per_GPa": 11.1, "kinetic_energy_and_motion": "O 100%; stretches Sn–O"}], "bulk_modulus_GPa": 122, "percent_change_of_axes_for_1_percent_of_volume": {"a": 0.38, "c": 0.24}}, "measured": ["Measured on Sr2SnO4 (I4/mmm): bulk modulus 122 GPa (powder, synchrotron XRD in a diamond anvil cell)."], "structure": {"origin_choice": 2, "cell": {"a": 5.772, "c": 12.503}, "sites": [["Sr", "8i", 0.0116, 0.0116, 0.1468], ["Sn", "4c", 0, 0, 0.5], ["O", "4a", 0.75, 0.25, 0], ["O", "4e", 0.25, 0.25, 0.4753], ["O", "8i", 0.0364, 0.0364, 0.6628]], "relaxed_in": "r²SCAN", "starting_structure": "a calculated one from the Materials Project"}, "ground_state": {"method": "r²SCAN", "program": "dft", "energy_above_hull_meV_per_atom": 0, "magnetic_order": "none"}, "notes_on_the_results": {"notes": ["A separate calculation of its harmonic spectrum, by frozen waves, found no imaginary mode at its own wavevectors."]}, "run_times": {"this_property": ["r²SCAN relaxation in a fixed cell, 5 runs (28 atoms, 100 k-points): from 12 s (1 step) to 26 s (4 steps) on 16 vCPUs (AMD EPYC), summing to 95 s.", "r²SCAN DFPT Γ-point phonons with their ground state, 3 runs (28 atoms, 32 k-points): 61 to 96 s each on 16 vCPUs (AMD EPYC), summing to 4.0 min.", "Together these used 89 vCPU-minutes."]}}